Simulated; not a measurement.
{"step": "Rh(EtCp)(cod)* → Rh(cod)* + (EtCp)*", "abbreviations": {"EtCp": "ethylcyclopentadienyl, C7H9", "cod": "1,5-cyclooctadiene, C8H12"}, "face": "Rh(111)", "about": "Part of a network of reactions for the thermal atomic layer deposition of Rh on itself. The slab was cut from the crystal at rev-vdW-DF2's lattice (a = 3.811 Å), and is 6.6 Å thick, with its lowest 50% of atoms held. In rev-vdW-DF2's tests of this slab with Cl, CO and an adatom, a finer k-mesh than the energies' moved an energy of adsorption by up to 0.01 eV (0.6%), a wider cell (where the site was the same) by 0.04 eV (2.1%), and more held layers by 0.06 eV (3.0%), where the percentages are of those energies' mean size. The clean slab has no moment in rev-vdW-DF2, but r²SCAN+rVV10 has a magnetic state that is 3 meV an atom lower, which isn't used.", "method": "Plane-wave PAW DFT in our DFT code. rev-vdW-DF2 made the structures and vibrations, from starts that learned potentials proposed, and r²SCAN+rVV10, optB88-vdW and RPBE are single points on those structures. optB88-vdW is close kin to rev-vdW-DF2, so their agreement shows little, and RPBE has no dispersion, so it binds large fragments too weakly. A star marks what is adsorbed. Each fragment is alone in its cell on a clean face, where a film that grows is crowded and rough. Energies are electronic, with no zero-point energy unless they say so. The slab is Rh100, with its lowest 50 atoms held, in a cell of 1.57 nm² by 27.5 Å, with a dipole correction. Its k-mesh is 2×2 shifted for structures and 3×3 for energies, which are extrapolated from a Gaussian smearing of 0.2 eV. Each energy had a search for lower electronic states. rev-vdW-DF2's also tested for a magnet, and the other methods have spin only where it found one. Wavenumbers are with the slab held still, so by the reduced mass the stretch of a bond to one of its atoms is too low, by up to about half where that atom is much the lighter. Reactants and products are each at their lowest found, and apart, from runs that aren't among those timed here. For a metal complex that any cycle doses, a whole silane, H2, O2, O3 and N2O, that is only among the forms in which it lands from the gas. Free molecules and solids were relaxed in rev-vdW-DF2 too, in cells and meshes of their own, and each method has one cutoff for them and the slab. Atoms count as bonded within 1.22 times the sum of their covalent radii plus 0.1 Å, and hollows of different stacking aren't told apart.", "search": "The learned potential PET-MAD began 32 scans, and refined the lowest, which it also tried at 24 other places. Another learned potential climbed from 32 copies of the lowest tops. DFT tried 4 of the lowest paths, and a lower one may exist. Moves between sites and conformers are taken to be faster than the step. One calculator jumped between all these structures, which is the likely cause of any warning on its trajectory's energy.", "known_errors": ["Against 15 barriers of small molecules on Ru, Rh, Ir and NiAl, derived from measurements (three are those of functionals that match molecular beams, one of them RPBE), the mean absolute error was 0.41 eV (46% of the mean size) in rev-vdW-DF2, 0.50 (55%) in r²SCAN+rVV10, 0.35 (39%) in optB88-vdW and 0.16 (18%) in RPBE. On average rev-vdW-DF2 put the 7 from the gas 0.56 eV (77%) too low, the 5 splittings on the surface 0.29 eV (31%) too low and the 3 recombinations 0.28 eV (22%) too high. In rev-vdW-DF2, 29 differences between them of over 0.2 eV (0.87 on average) were 58% off, and 86% had the right sign. So rev-vdW-DF2 missed our pass mark (0.2 eV and 25%, with differences under 50% off and 85% right in sign). RPBE met it. Trends between faces are barely tested. No measured case had a halogen, a precursor or a large ligand, or was on Mo or a silicide.", "In all 26 whole reactions that were checked against tabulated enthalpies (of metal halides, carbonyls and RuO₄), all four methods put the way from the gaseous precursor to the film too far uphill, by a mean 1.6 to 1.9 eV a molecule (47% to 57% of the mean size). Their spread doesn't show this error, and how it's shared among the steps is unknown.", "A random 162 steps were searched again on PET-MAD alone, about three times as hard and from another seed. In rev-vdW-DF2 its top was over 0.1 eV lower (about 14% of a typical barrier) in 24, and that much higher in 11. Only 10 of the lower ones were converged saddles that lead to the products, and those were at most 0.5 eV lower.", "As a test of the program alone, VASP made r²SCAN+rVV10 single points on the same structures for 1099 steps of smaller fragments without spin. Its barriers differed from our DFT code's by a mean 0.004 eV (0.6% of their mean size), and by at most 0.03."], "outcome": "On the lowest proposed path DFT couldn't converge this step's saddle, so the barrier is only an estimate, which may be too high or too low. The top is no stationary point: DFT relaxed it with its reacting coordinates held where PET-MAD's path was highest, and with springs on any other bond within the adsorbate that was about to part. Its distances from the slab were held too, as a first relaxation slid away from that point or was otherwise unsound. ", "reaction_energy_eV": {"rev-vdW-DF2": -2.12, "r²SCAN+rVV10": -2.32, "optB88-vdW": -2.09, "RPBE": -1.4, "range": "0.92 eV, 46% of their mean size (0.23 eV without RPBE)", "signs": "agree"}, "in_rev-vdW-DF2": {"apart": {"Rh(EtCp)(cod)*": "C to 1 Rh (×2)", "Rh(cod)*": "Rh to 3 Rh", "(EtCp)*": "C to 1 Rh (×5)"}, "at_the_top": {"bonds_to_the_slab_Å": {"C9–Rh(s)": [2.18], "C10–Rh(s)": [2.18], "C12–Rh(s)": [2.2], "C14–Rh(s)": [2.21], "C16–Rh(s)": [2.29]}, "own_bonds_Å": {"C2–C6": 1.53, "C6–C9": 1.54, "C9–C10": 1.48, "C10–C12": 1.45, "Rh1–C14": 2.26, "C12–C14": 1.47, "Rh1–C16": 2.29, "C9–C16": 1.48, "C14–C16": 1.47, "Rh1–C18": 2.08, "Rh1–C20": 2.12, "C18–C20": 1.43, "C20–C22": 1.52, "C22–C25": 1.54, "Rh1–C28": 2.1, "C25–C28": 1.51, "Rh1–C30": 2.08, "C28–C30": 1.43, "C30–C32": 1.52, "C18–C35": 1.51, "C32–C35": 1.54}, "bader_charge_e": 0.1, "bader_charges_e": {"Rh1": 0.44, "C2": 0.02, "C6": 0.04, "C9": -0.09, "C10": -0.1, "C12": -0.13, "C14": -0.18, "C16": -0.18, "C18": -0.06, "C20": -0.09, "C22": 0.06, "C25": 0.06, "C28": -0.08, "C30": -0.06, "C32": 0.05, "C35": 0.05}, "work_function_eV": {"clean": 5.42, "with_it": 3.95}, "d_band_centre_of_the_bonded_atoms_when_clean_eV": -1.77, "largest_move_of_a_slab_atom_Å": 0.18, "wavenumbers_cm-1": "42i 20i 24 34 48 56 64 75 108 121 162 165 177 216 242 260 266 303 313 328 361 375 387 402 446 478 485 509 554 560 575 667 673 739 742 755 766 779 783 800 806 819 827 855 861 864 876 927 938 948 954 963 968 986 988 1001 1026 1042 1058 1067 1098 1139 1154 1155 1167 1194 1210 1212 1218 1247 1259 1280 1285 1290 1309 1314 1318 1327 1347 1349 1356 1403 1410 1423 1436 1437 1439 1442 1449 1464 2803 2889 2903 2917 2932 2948 2952 2958 2959 2982 2983 2987 2995 2997 3006 3009 3013 3051 3062 3079 3093"}}, "notes": ["Rh(EtCp)(cod)* is taken as it lands from the gas, with no full bond from its Rh to the slab. A form with one may be much lower, and may be the one in which it lands on another face.", "Whatever has over nine atoms other than H is in a wider cell than the rest. Each energy is taken against its own cell's clean slab.", "In RPBE the reactant lies above the free molecule at this structure, so that method's rates here mean little."], "run_times": ["a search for a fragment's poses with the learned potential PET-MAD (137 atoms): 1,999 s on 16 vCPUs (Intel Xeon).", "a search for a step's saddles with the learned potential PET-MAD (137 atoms): 4,645 s on 16 vCPUs (Intel Xeon).", "rev-vdW-DF2 search for a saddle and its ends in our DFT code, with the learned potential PET-MAD choosing the steps (137 atoms): 6,923 s on 16 vCPUs (AMD EPYC).", "rev-vdW-DF2 relaxation of a slab in our DFT code (100 atoms): 59 s on 16 vCPUs (AMD EPYC).", "rev-vdW-DF2 single point on a slab in our DFT code, with a search for lower electronic states, 3 runs (100 to 137 atoms): 39 to 1,057 s each on 16 vCPUs (AMD EPYC).", "r²SCAN+rVV10 single point on a slab in our DFT code, with a search for lower electronic states, 2 runs (100 to 137 atoms): 298 to 1,509 s each on 16 vCPUs (AMD EPYC, Intel Xeon).", "optB88-vdW single point on a slab in our DFT code, with a search for lower electronic states, 2 runs (100 to 137 atoms): 86 to 161 s each on 16 vCPUs (AMD EPYC).", "RPBE single point on a slab in our DFT code, with a search for lower electronic states, 2 runs (100 to 137 atoms): 68 to 238 s each on 16 vCPUs (AMD EPYC, Intel Xeon).", "searches for saddles and their ends with a learned potential, and not DFT (137 atoms): 21 s on one shared H100.", "rev-vdW-DF2 relaxation of a held top in our DFT code, with the learned potential PET-MAD choosing the steps (137 atoms): 147 s on 16 vCPUs (AMD EPYC).", "rev-vdW-DF2 force constants of an adsorbate by finite differences in our DFT code, 7 runs (137 atoms): 1,151 to 2,841 s each on 16 vCPUs (AMD EPYC, Intel Xeon)."]}